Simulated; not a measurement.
{"formula": "Sn2Ta2O7", "space_group": "Fd-3m", "property": "relaxed structure and ground state", "method": {"name": "revPBE", "program": "dft", "in_general": "The crystal is relaxed with density functional theory in a plane-wave PAW code, using revPBE, a GGA functional, with spin. DFT starts from a learned potential's guess (PET-MAD or PET-OMat) where that lies near the starting structure, and from the starting structure too where the guess goes far. A few collinear magnetic orders are tried wherever a moment survives, and the relaxation keeps the starting symmetry unless such an order lowers it. All this is at 0 K, for perfectly ordered crystals, without zero-point energy, spin–orbit coupling, a Hubbard U or long-range dispersion forces."}, "values": {"volume_Å3_per_atom": 14.23, "density_g_per_cm3": 7.55, "formation_energy_eV_per_atom": -2.057, "band_gap_eV": 1.56, "least_direct_gap_eV": 1.69, "magnetic_order": "none"}, "structure": {"origin_choice": 2, "cell": {"a": 10.778}, "sites": [["Sn", "16c", 0, 0, 0], ["Ta", "16d", 0.5, 0.5, 0.5], ["O", "8a", 0.125, 0.125, 0.125], ["O", "48f", 0.4388, 0.125, 0.125]], "relaxed_in": "revPBE", "starting_structure": "a calculated one from the Materials Project", "before_relaxation": {"space_group": "Fd-3m", "origin_choice": 2, "cell": {"a": 10.729}, "sites": [["Sn", "16c", 0, 0, 0], ["Ta", "16d", 0.5, 0.5, 0.5], ["O", "8a", 0.125, 0.125, 0.125], ["O", "48f", 0.438, 0.125, 0.125]]}}, "notes_on_the_results": {"notes": ["Relaxed Sn₂Ta₂O₇: space group Fd-3m, 22 atoms in the primitive cell, 14.23 Å³ per atom, 7.55 g/cm³", "Neighbours: Sn has 8 O (2 at 2.33 and 6 at 2.79 Å, the nearest two 180° apart). Ta has 6 O at 2.02 Å [TaO₆ octahedron]. O1 has 4 Sn at 2.33 Å. O2 has 2 Ta at 2.02 Å (142° apart) and 2 Sn at 2.79 Å. The shortest Sn–Sn distance is 3.81 Å, Sn–Ta 3.81 Å and Ta–Ta 3.81 Å.", "Formation energy: −2.057 eV per atom, from grey Sn (space group Fd-3m), bcc Ta (space group Im-3m) and O₂ molecules.", "Magnetism: no moments survive from a start with parallel spins.", "Band gap (revPBE): 1.56 eV, indirect, from L to Γ. The least direct gap is 1.69 eV, at L."]}, "run_times": {"this_calculation": ["revPBE single point, 2 runs (22 atoms): 13 s (5×5×5 k-mesh) and 14 s (3×3×3 k-mesh, spin-polarised) on 4 vCPUs (Intel Xeon).", "revPBE relaxation (22 atoms, 3×3×3 k-mesh, 5 steps): 6 s on 4 vCPUs (AMD EPYC).", "revPBE single point with band energies, 2 runs (22 atoms, 3×3×3 k-mesh): 6 s (bands at 8 k-points) and 11 s (bands at 21 k-points) on 4 vCPUs.", "Together these used 3.3 vCPU-minutes."]}}